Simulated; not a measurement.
{"formula": "KLaO2", "space_group": "R-3m", "property": "dielectric response", "method": {"name": "r²SCAN perturbation theory, at 0 K", "program": "dft", "known_error": "In our tests against measurements, in r²SCAN, electronic permittivities of main-group and closed-shell compounds were typically 4% too high (65 crystals), and static ones under 20 were 4% off (85, mostly measured at room temperature)."}, "notes": ["The indices and the reflectance, at normal incidence, hold well below the gap and above the vibrations, and the polarisability is by Clausius and Mossotti's relation. A single permittivity is a mean over directions, and the single index and the reflectance follow from the mean electronic permittivity. The principal indices are listed lowest first, and the birefringence is their spread.", "Tensors have x along a and y in the plane of a and b, and a Born tensor is that of the atom at its site's listed position, with a row for each direction of the field.", "The listed frequencies are harmonic, at Γ and transverse, with each degenerate set given once. Stability away from Γ wasn't calculated.", "The remaining notes are on the crystal's structure and ground state.", "The gap in r²SCAN is typically 20 to 30% too narrow, by our tests."], "values": {"static_permittivity": 17.9, "electronic_permittivity": 3.47, "ionic_permittivity": 14.4, "refractive_index": 1.86, "principal_refractive_indices": [1.732, 1.924, 1.924], "birefringence": 0.191, "reflectance_below_the_gap": 0.091, "electronic_polarisability_Å3_per_formula_unit": 8.01, "static_permittivity_tensor": [[22.0, 0, 0], [0, 22.0, 0], [0, 0, 9.68]], "electronic_permittivity_tensor": [[3.7, 0, 0], [0, 3.7, 0], [0, 0, 3.0]], "born_charges_e": [{"site": "K", "mean": 1.16, "tensor": [[1.03, 0, 0], [0, 1.03, 0], [0, 0, 1.43]]}, {"site": "La", "mean": 3.79, "tensor": [[4.47, 0, 0], [0, 4.47, 0], [0, 0, 2.44]]}, {"site": "O", "mean": -2.48, "tensor": [[-2.75, 0, 0], [0, -2.75, 0], [0, 0, -1.93]]}], "infrared_active_frequencies_cm-1": [90, 174, 201, 294], "permittivity_that_each_adds": [0.08, 1.22, 12.1, 1.01], "other_optical_frequencies_cm-1": [280, 419], "highest_polar_longitudinal_frequency_cm-1": 490}, "structure": {"cell": {"a": 3.717, "c": 18.651}, "sites": [["K", "3a", 0, 0, 0], ["La", "3b", 0, 0, 0.5], ["O", "6c", 0, 0, 0.2311]], "relaxed_in": "r²SCAN", "starting_structure": "a measured one from the Crystallography Open Database"}, "ground_state": {"method": "r²SCAN", "program": "dft", "energy_above_hull_meV_per_atom": 0, "magnetic_order": "none"}, "notes_on_the_results": {"notes": ["Of the 14.4 that the ions add to the mean permittivity, 12.1 comes from the vibration at 201 cm⁻¹ (kinetic energy 84% O and 14% La) and 1.22 from that at 174 cm⁻¹ (77% K and 15% O). The polar vibrations' mean frequency, weighted by what each adds and taken over inverse squares, is 202 cm⁻¹.", "The lowest optical vibration's kinetic energy is 80% K and 20% La, and the highest one's 100% O.", "The structure's symmetry forbids piezoelectricity."]}, "run_times": {"this_property": ["r²SCAN DFPT Γ-point phonons, permittivity and Born charges with their ground state (4 atoms, 108 k-points, further k-points of its own for the field's response): 13 s on 4 vCPUs (AMD EPYC)."]}}